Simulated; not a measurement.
{"property": "formation energy and charge levels of a defect in a 2D semiconductor or insulator", "host": "monolayer PdSe₂ (pentagonal)", "formula": "PdSe2", "defect": "Sb on a site of Se", "symbol": "Sb_Se", "series": ["Atoms on a site of Se, in monolayer PdSe₂, with what is put in changing", "Monolayers with Sb on the site of an anion, with the host changing"], "method": "Plane-wave PAW DFT in our DFT code, on a free-standing monolayer that repeats only in its plane, with no symmetry and no vibrations. r²SCAN+rVV10 made 80 rough relaxations in a cell of 48 sites at one k-point, from different sites, remade bonds, random moves and net spins, and from the lowest neutral shapes among 120 relaxations in the learned potential PET-MAD and in another. r²SCAN+rVV10 relaxed the lowest few at each charge in the main cell of 72 sites at Γ, and HSE06, which has no dispersion here, relaxed the lowest few of those, and each charge's shape at the next. r²SCAN+rVV10 also tried HSE06's lowest. rev-vdW-DF2 relaxed only r²SCAN+rVV10's lowest, or failing that HSE06's. Each of these three functionals has its own lattice, which is held. Forces were brought under 0.025 eV/Å. The charges from −2 to +2 were tried. The screened hybrid is a single point on HSE06's structure. It is r²SCAN with a share of exact exchange that follows the sheet's calculated screening, from 7% at short range to 100% at long range. Spin–orbit coupling is only in the values that name it, which are single points with any moment along the normal. Each listed charge's lowest state in the main cell was tested by our DFT code's search for lower electronic states. A charged cell is corrected to a lone defect by our own form of the dielectric-slab correction (after Komsa and others, Phys. Rev. X 4, 031044), with r²SCAN+rVV10's static polarisabilities and the far atoms' potentials.", "lab_check_and_known_error": "This kind missed its lab check for levels, sites and ionisation energies, and passed it for the type of doping. The levels were measured by tunnelling in Mo and W dichalcogenides on substrates, while these sheets are free, and are themselves uncertain by 0.1 to 0.35 eV. With spin–orbit shifts added, HSE06's one-electron levels missed 21 measured depths by 0.30 eV on average (14% of the gap, against a mark of 10%), mostly by being shallower, and ordered 87% of clearly different pairs rightly. Its charge transition levels missed 12 by 0.29 eV (15%), the screened hybrid's by 0.27 (14%), and both ordered only 55% rightly. HSE06 had the measured type of doping in 24 of 26 cases, and the site, shape or spin in 10 of 14, some of them measured on thicker crystals, and two hosts' ionisation energies missed by 3% on average. Before doubtful measurements were set aside those were 25 of 29, 10 of 15 and, for three hosts, 6%. No formation energy was checked against a measurement. In r²SCAN+rVV10, and mostly in Mo and W dichalcogenides, a cell about twice as large moved formation energies and levels by 0.02 eV on average (under 1% of the mean energy or gap), though a shallow carrier's can move by 0.2. In that functional VASP repeated 49 formation energies to 0.02 eV on average (0.7% of their mean size), and 99 levels to under 0.01 eV (0.3% of the gap). In 59 cases from across this kind, a search with three times the starts found an HSE06 state that was over 0.1 eV lower (4% of a typical gap) at 10 of 195 charges, by up to 0.85 eV, though at none in a Mo or W dichalcogenide.", "definitions": "A defect counts as named while its guests stay near their sites and no other atom leaves its own by most of a bond. Other defects of the same atoms, such as swaps, weren't searched in full. Charge transition levels are thermodynamic, between the lowest shapes and spins found at each charge, and include the weakly screened energy of charging a sheet in vacuum. Of the band gaps, only the screened hybrid's and G₀W₀'s have that energy too, so a level just beyond another method's edge (a negative depth) can be inside a free sheet's gap. The screened hybrid's depths can be a few tenths of an eV too large, as its gap is mostly wider than G₀W₀'s and lacks spin–orbit coupling. A substrate or a dielectric would narrow the gap, and make donors and acceptors shallower. A carrier spreads over the cell if its mean weight on the outer half of the atoms is over 60% of that on all. A charge that is only such a carrier isn't counted, and a method that doesn't hold a charge has no value for its levels. A defect that is positive at mid-gap acts as a donor, and one that is negative as an acceptor, while a neutral one may still be a deep trap. There two charges are given where a level lies within 0.1 eV, and a neutral defect's spread carrier counts as given up. The screening length is 2π times the in-plane polarisability. One-electron levels are Kohn–Sham eigenvalues above that method's valence band, aligned by the far atoms with no charge correction. They're among the ten bands on either side of the last filled one, less those that spread over the cell. Without spin or spin–orbit coupling each holds two electrons. HSE06's solid reservoirs have r²SCAN+rVV10's cells, which are scaled to its own minimum unless they hold layers, chains or molecules. In a limit that is rich in one of the host's elements, the monolayer sets the other's, and no further compound is considered. A method in which the monolayer is unstable against its elements has no such limits. Heights count from the bent sheet, and nearest atoms are in Å from the defect's middle, with z along the normal. Moments are Hirshfeld's. A small v is a vacancy.", "notes": ["HSE06 suits metals poorly, so its formation energies that rest on metallic Pd are less sure, though the levels don't rest on that. In HSE06, r²SCAN+rVV10 and rev-vdW-DF2 that metal has a cohesion of about 3.0, 4.4 and 4.0 eV an atom.", "At the charge +2, r²SCAN+rVV10 didn't hold a further hole at the defect.", "At the charge -2, r²SCAN+rVV10 didn't hold a further electron at the defect."], "host_values": {"lattice_constants_Å": {"HSE06": [5.681, 5.846], "r²SCAN+rVV10": [5.642, 5.846], "rev-vdW-DF2": [5.678, 5.882]}, "bonds_in_HSE06_Å": {"Se–Se": [2.37], "Pd–Se": [2.43, 2.44]}, "band_gap_eV": {"HSE06": 2.21, "screened hybrid": 2.8, "r²SCAN+rVV10": 1.61, "rev-vdW-DF2": 1.39, "r²SCAN+rVV10 with spin–orbit coupling": 1.6, "G₀W₀ from r²SCAN, on HSE06's structure": 2.54}, "valence_band_from_the_vacuum_eV": {"HSE06": -5.97, "screened hybrid": -6.3, "r²SCAN+rVV10": -5.61, "rev-vdW-DF2": -5.6, "r²SCAN+rVV10 with spin–orbit coupling": -5.61}, "static_screening_length_in_r²SCAN+rVV10_Å": 28.5, "formation_energy_eV_per_formula_unit": {"HSE06": -1.3, "r²SCAN+rVV10": -0.51, "rev-vdW-DF2": -0.38}}, "formation_energy_when_neutral_eV": {"from solid Sb (R-3m) and solid Se (P3_121)": {"HSE06": 0.91, "r²SCAN+rVV10": 0.85, "rev-vdW-DF2": 0.78}, "on the two limits": "They are lower bounds, since a guest's own compounds with the host's elements may form first, which can raise them by several eV.", "Se-rich, with Sb from solid Sb (R-3m)": {"HSE06": 0.91, "r²SCAN+rVV10": 0.85, "rev-vdW-DF2": 0.78}, "Pd-rich, with Sb from solid Sb (R-3m)": {"HSE06": 0.26, "r²SCAN+rVV10": 0.59, "rev-vdW-DF2": 0.59}}, "charge_with_the_Fermi_level_at_mid_gap": {"HSE06": "0", "screened hybrid": "0", "r²SCAN+rVV10": "0 or -1", "rev-vdW-DF2": "0 or -1"}, "charges_stable_within_the_gap": {"HSE06": [0, -1], "screened hybrid": [1, 0, -1]}, "charge_transition_levels": [{"transition": "(+1/0)", "from_the_vacuum_eV": {"HSE06": -6.0, "screened hybrid": -6.02, "r²SCAN+rVV10": -5.86, "rev-vdW-DF2": -5.83, "r²SCAN+rVV10 with spin–orbit coupling": -5.85}, "above_the_valence_band_eV": {"HSE06": -0.03, "screened hybrid": 0.28, "r²SCAN+rVV10": -0.25, "rev-vdW-DF2": -0.24, "r²SCAN+rVV10 with spin–orbit coupling": -0.25}, "below_the_conduction_band_eV": {"HSE06": 2.24, "screened hybrid": 2.53, "r²SCAN+rVV10": 1.86, "rev-vdW-DF2": 1.63, "r²SCAN+rVV10 with spin–orbit coupling": 1.85}}, {"transition": "(0/-1)", "from_the_vacuum_eV": {"HSE06": -4.74, "screened hybrid": -4.77, "r²SCAN+rVV10": -4.71, "rev-vdW-DF2": -4.81, "r²SCAN+rVV10 with spin–orbit coupling": -4.71}, "above_the_valence_band_eV": {"HSE06": 1.24, "screened hybrid": 1.53, "r²SCAN+rVV10": 0.9, "rev-vdW-DF2": 0.78, "r²SCAN+rVV10 with spin–orbit coupling": 0.9}, "below_the_conduction_band_eV": {"HSE06": 0.97, "screened hybrid": 1.27, "r²SCAN+rVV10": 0.71, "rev-vdW-DF2": 0.61, "r²SCAN+rVV10 with spin–orbit coupling": 0.7}}], "agreement_of_the_methods": "HSE06, r²SCAN+rVV10 and rev-vdW-DF2 agree on the sign of the formation energy from the elements, and span 0.13 eV, or 14% of the largest. HSE06, screened hybrid, r²SCAN+rVV10 and rev-vdW-DF2 agree on its charge at mid-gap, though a level lies close to there. From the vacuum, the 4 functionals' (+1/0) levels span 0.19 eV, or 9% of HSE06's gap. From the vacuum, the 4 functionals' (0/-1) levels span 0.10 eV, or 5% of HSE06's gap.", "states": [{"charge": 1, "method": "HSE06", "net_spin_μB": 0, "structure": "One Sb lies 0.44 Å inwards from a site of Se, with 1 Se at 2.46 Å and 2 Pd at 2.47 Å. The sheet bends by 0.2 Å across the cell.", "Bader_charges_e": ["Sb +0.87"], "one_electron_levels_in_the_gap_eV": {"HSE06": ["0.73: empty, 38% on Sb, 34% on Se, 28% on Pd", "2.01: empty, 53% on Se, 39% on Pd, 7% on Sb", "2.11: empty, 55% on Se, 43% on Pd", "2.16: empty, 57% on Se, 43% on Pd"], "r²SCAN+rVV10 with spin–orbit coupling": ["0.28 (×2): empty", "1.54 (×4): empty", "1.58 (×2): empty"]}, "charge_correction_eV": 0.68, "nearest_atoms": ["Sb 0.00 0.00 0.16", "Se -1.37 1.55 -1.19", "Pd 2.33 0.81 0.03", "Pd -0.74 -2.34 -0.11", "Se 2.79 -1.48 -0.71", "Se 1.51 -2.92 0.71", "Se 1.59 3.06 0.59", "Se -2.93 -1.59 -0.93", "Pd -3.50 0.70 -0.27"]}, {"charge": 0, "method": "HSE06", "net_spin_μB": 1, "structure": "One Sb lies on a site of Se, with 1 Se at 2.53 Å and 2 Pd at 2.54 Å.", "largest_moments_μB": ["Sb 0.47", "Pd 0.09", "Pd 0.08", "Se 0.07"], "Bader_charges_e": ["Sb +0.68"], "one_electron_levels_in_the_gap_eV": {"HSE06": ["0.17: up, filled, 48% on Se, 28% on Pd, 25% on Sb", "1.08: down, empty, 35% on Se, 34% on Sb, 31% on Pd"], "r²SCAN+rVV10 with spin–orbit coupling": ["0.12: filled", "0.56: empty"]}, "nearest_atoms": ["Sb 0.00 0.00 0.78", "Se -1.27 1.43 -0.87", "Pd 2.34 0.76 0.14", "Pd -0.66 -2.35 0.11", "Se 1.58 -2.96 0.87", "Se 1.62 2.99 0.73", "Se 2.83 -1.52 -0.56", "Se -2.81 -1.56 -0.73", "Pd -3.46 0.69 -0.06"]}, {"charge": -1, "method": "HSE06", "net_spin_μB": 0, "structure": "One Sb lies 0.28 Å outwards from a site of Se, with 2 Pd at 2.58 and 2.60 Å and 1 Se at 2.60 Å.", "Bader_charges_e": ["Sb +0.55"], "one_electron_levels_in_the_gap_eV": {"HSE06": ["0.22: filled, 61% on Se, 29% on Pd, 10% on Sb", "0.59: filled, 39% on Se, 31% on Sb, 30% on Pd"], "r²SCAN+rVV10 with spin–orbit coupling": ["0.15 (×2): filled", "0.45 (×2): filled"]}, "charge_correction_eV": 0.66, "nearest_atoms": ["Sb 0.00 0.00 1.03", "Se -1.24 1.39 -0.78", "Pd -0.60 -2.32 0.07", "Pd 2.29 0.70 0.02", "Se 1.58 2.90 0.70", "Se 1.61 -2.96 0.84", "Se -2.75 -1.52 -0.72", "Se 2.82 -1.56 -0.64", "Pd -3.46 0.69 -0.02"]}], "lowest_neutral_shapes_of_the_search": [{"method": "r²SCAN+rVV10, roughly, in the small cell", "above_the_lowest_eV": 0.0, "net_spin_μB": 1, "structure": "One Sb lies 0.05 Å outwards from a site of Se, with 2 Pd at 2.54 Å and 1 Se at 2.54 Å."}, {"method": "r²SCAN+rVV10, roughly, in the small cell", "above_the_lowest_eV": 0.4, "net_spin_μB": 1, "structure": "One Sb lies 1.85 Å inwards and 0.17 Å sideways from a site of Se, with 2 Pd at 2.50 Å and 1 Se at 2.53 Å. The sheet bends by 0.8 Å across the cell."}], "run_times": ["r²SCAN+rVV10 single point in our DFT code (48 atoms): 26 s on 4 vCPUs (AMD EPYC).", "r²SCAN+rVV10 rough relaxations of the search, up to eight in turn, in our DFT code, 16 runs (48 atoms): 95 to 1,516 s each on 4 vCPUs (AMD EPYC 9755).", "relaxations with a learned potential, and not DFT (48 atoms): 4 s on one shared H100.", "relaxations with the learned potential PET-MAD, and not DFT (48 atoms): 81 s on 16 vCPUs (AMD EPYC).", "r²SCAN+rVV10 single point in our DFT code, 5 runs (72 atoms): 30 to 138 s each on 16 vCPUs (AMD EPYC, Intel Xeon 6975P-C).", "r²SCAN+rVV10 relaxation in our DFT code, 8 runs (72 atoms): 100 to 408 s each on 16 vCPUs (AMD EPYC 9755, Intel Xeon 6975P-C).", "HSE06 single point in our DFT code (72 atoms): 16 s on one H200.", "HSE06 relaxation in our DFT code, 3 runs (72 atoms): 13 to 15 s each on one H100.", "HSE06 search for a lower electronic state in our DFT code, 3 runs (72 atoms): 28 to 40 s each on one H100.", "r²SCAN+rVV10 search for a lower electronic state in our DFT code, 3 runs (72 atoms): 238 to 865 s each on 16 vCPUs (Intel Xeon 6975P-C, Intel Xeon Platinum 8124M).", "screened hybrid single point in our DFT code (72 atoms): 26 s on one H200.", "screened hybrid single point with a search for a lower electronic state in our DFT code, 3 runs (72 atoms): 36 to 70 s each on one H100.", "rev-vdW-DF2 single point in our DFT code (72 atoms): 23 s on 16 vCPUs (AMD EPYC).", "rev-vdW-DF2 relaxation with a search for a lower electronic state in our DFT code, 3 runs (72 atoms): 65 to 164 s each on 16 vCPUs (AMD EPYC 9755, Intel Xeon 6975P-C).", "r²SCAN+rVV10 spin–orbit single point in our DFT code (72 atoms): 11 s on one H200.", "r²SCAN+rVV10 spin–orbit single point with a search for a lower electronic state in our DFT code, 3 runs (72 atoms): 18 to 28 s each on one H100."]}